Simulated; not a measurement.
{"formula": "Sr3Si2As4", "space_group": "C2/c", "property": "point defect", "of": {"defect": "Ge on As's site", "site": ["As", "8f", 0.2467, 0.1968, 0.2816]}, "method": {"name": "HSE06 supercell at one k-point, with the atoms held where r²SCAN+rVV10 left them after a search in PBEsol, and corrected for its size", "program": "VASP 6.6.1, with our DFT code for the band gap and the permittivities, and pydefect 0.10.1 for the correction", "known_error": "Only two deep acceptors' levels were checked, which were 0.06 and 0.13 eV deeper than measured; it binds localised holes less deeply than our study in r²SCAN, by up to 2 eV in the widest gaps."}, "notes": ["Only the nearest neighbours are listed, so longer bonds may be left out.", "The remaining notes are on the crystal's structure and ground state.", "The gap in r²SCAN+rVV10 is typically 20 to 30% too narrow, by our tests."], "caution": "Some of these results are doubtful; see the notes after them.", "structure": {"cell": {"a": 9.197, "b": 16.824, "c": 7.373, "beta": 122.49}, "sites": [["Sr", "4e", 0, 0.0582, 0.25], ["Sr", "4e", 0, 0.5655, 0.25], ["Sr", "4e", 0, 0.8136, 0.25], ["Si", "8f", 0.1514, 0.3209, 0.3441], ["As", "8f", 0.245, 0.4334, 0.2523], ["As", "8f", 0.2467, 0.1968, 0.2816]], "relaxed_in": "r²SCAN+rVV10", "starting_structure": "a measured one from the Crystallography Open Database"}, "values": {"host_band_gap_eV": 1.49, "stable_charges": [0, -1], "further_charges_may_be_stable": true, "transition_levels": [{"charges": "0/-1", "above_valence_band_eV": 0.75, "below_conduction_band_eV": 0.74}]}, "ground_state": {"method": "r²SCAN+rVV10", "program": "our DFT code", "energy_above_hull_meV_per_atom": 0, "magnetic_order": "none"}, "notes_on_the_results": {"notes": ["Charges from +1 to −1 were calculated, in a supercell of 54 atoms whose images lie 10.5 Å apart. There, at one mean-value k-point, away from Γ, VASP relaxed ten defect structures with PBEsol, and then, with r²SCAN+rVV10, the best at each charge that the defect held. A relaxation stops, often at its first step in the second functional, once it is predicted to gain under 4 meV more in the first or 8 meV in the second, and that gain is counted. One that runs out of steps may have up to 50 meV left. The size correction (after Kumagai and Oba) uses a static permittivity of 13.2 to 15.1 by axis. Of two sites it is on the one that is lowest at a charge of −1, by 0.41 eV in PBEsol. Its other charges were started only there, and on another site its levels may differ.", "VASP then ran HSE06 on four of the defect's structures and on the perfect cell, with the atoms held. Those are the states that were stable in r²SCAN or might become so, and the hybrid hasn't tested any other charge. The valence-band top is the perfect cell's highest level, moved by r²SCAN's step from its k-point to the true top, and the gap of 1.5 eV is HSE06's by our DFT code.", "As the Fermi level rises through the gap, the defect's charge goes from 0 to −1. (0/−1) lies 0.75 eV above the valence-band top and 0.74 eV below the conduction-band bottom. No positive state was found to be stable in the gap (but no starting structure put a second hole into the first one's distortion).", "Counting from the valence-band top, the study from r²SCAN+rVV10's energies, in the same gap, has (0/−1) at 0.76 eV. That study's energy at a charge of 0 isn't plain r²SCAN's, whose self-interaction tends to spread a carrier. The trapped hole's energy is taken from its orbital, as calculated in the same structure without that carrier.", "At a charge of −1, it has 2 Si at 2.41 Å, where As had 2 Si at 2.41 Å. At a charge of 0, with one unpaired electron and 64% of the atoms' spin on one Ge, it has 2 Si at 2.44 Å, where As had 2 Si at 2.41 Å.", "With self-interaction taken out, the study in r²SCAN traps a hole 0.76 eV from the valence-band top, at a charge of 0. Methods can differ by half an eV or more on such a carrier, even on one structure."]}, "run_times": {"this_property": ["Our DFT code, r²SCAN single point (18 atoms, 3×3×3 k-mesh): 10 s on 4 vCPUs (AMD EPYC).", "Our DFT code, r²SCAN single point (18 atoms, 90 k-points): 10 s on 16 vCPUs (AMD EPYC).", "Our DFT code, r²SCAN single point with band energies (18 atoms, 3×3×3 k-mesh, bands at 66 k-points): 15 s on 16 vCPUs (AMD EPYC).", "Our DFT code, r²SCAN single point with band energies, 2 runs (18 atoms): 11 s (3×3×3 k-mesh, bands at 5 k-points) and 20 s (40 k-points, bands at 4 k-points) on 4 vCPUs (AMD EPYC).", "Our DFT code, HSE06 single point with band energies (18 atoms, 36 k-points, bands at 5 k-points): 3.0 min on 32 vCPUs (AMD EPYC).", "Our DFT code, r²SCAN DFPT Γ-point phonons, permittivity and Born charges with their ground state (18 atoms, 48 k-points, further k-points of its own for the field's response): 3.0 min on 16 vCPUs (AMD EPYC).", "pydefect, finite-size charge corrections, 31 runs: 2 to 6 s each on 4 vCPUs, summing to 1.9 min.", "Its runs, timed or not, include those on the perfect crystal, and the semilocal search for the defect's structures."]}}